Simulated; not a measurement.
{"formula": "MoMnCo6", "space_group": "Pmm2", "property": "magnetic ground state among collinear orders", "method": {"name": "r²SCAN", "program": "dft", "known_error": "On metals of V to Ni other than oxides and halides in our tests, it told rightly whether a magnet has a net moment or is an antiferromagnet in 82 of 96, made strong magnets' net moments 14% too large on average, and gave moments to 13 of 22 that have no magnetic order. Its competing phases and elements may have used any of our builds. Put on one zero, their energies agreed within 0.13 meV per atom in nine of ten, but about one magnetic run in fifty ended in another state."}, "notes": ["The moments are spins alone, and a site's is that within a sphere whose radius is about 0.4 of its atom's shortest bond.", "A label such as Co1 counts that element's sites, in the structure's order.", "r²SCAN puts the magnetic metals Cr, Fe and Co too low in energy beside many of their compounds, so one that has been made can seem unstable, most of all where that element is among its competing phases.", "Plain r²SCAN's moments in the antiferromagnetic metals that we tested were about right where the measured ones are large, but 1 to 2 μB too high where those are about 2 μB or less. Plain r²SCAN also gives moments, small or large, to many metals that have no magnetic order."], "caution": "Some of these results are doubtful; see the notes after them.", "values": {"magnetic_order": "antiferromagnetic", "kind_of_order_is_decided_in_this_method": true, "net_moment_μB_per_formula_unit": 0.0, "site_moments_μB": {"Mn": [3.32, -3.32], "Co1": [1.37, -1.37], "Co2": [1.6, -1.6], "Co3": [1.64, -1.64], "Co4": [1.71, -1.71]}, "list_of_orders": [{"order": "the ground state's order (spins opposed in none of the Co3–Co3 pairs at 2.33 Å, none of the Co3–Co4 pairs at 2.44 Å, none of the Co2–Co4 pairs at 2.45 Å, none of the Co1–Mn pairs at 2.46 Å and all of the Co2–Mn pairs at 2.47 Å)", "energy_meV_per_magnetic_atom": -11.7}, {"order": "spins opposed in none of the Co3–Co3 pairs at 2.33 Å, none of the Co3–Co4 pairs at 2.44 Å, none of the Co2–Co4 pairs at 2.45 Å, all of the Co1–Mn pairs at 2.46 Å and none of the Co2–Mn pairs at 2.47 Å", "energy_meV_per_magnetic_atom": -6.7}, {"order": "parallel spins", "energy_meV_per_magnetic_atom": 0}, {"order": "spins opposed in all of the Co3–Co3 pairs at 2.33 Å, none of the Co3–Co4 pairs at 2.44 Å, half of the Co2–Co4 pairs at 2.45 Å, none of the Co1–Mn pairs at 2.46 Å and all of the Co2–Mn pairs at 2.47 Å", "energy_meV_per_magnetic_atom": 84}]}, "structure": {"cell": {"a": 4.106, "b": 5.024, "c": 4.477}, "sites": [["Mo", "1a", 0, 0, 0], ["Mn", "1d", 0.5, 0.5, 0.2787], ["Co", "1b", 0, 0.5, 0.9731], ["Co", "1c", 0.5, 0, 0.3362], ["Co", "2g", 0, 0.2557, 0.4965], ["Co", "2h", 0.5, 0.2485, 0.7938]], "relaxed_in": "r²SCAN", "starting_structure": "a calculated one from the Alexandria database"}, "ground_state": {"method": "r²SCAN", "program": "dft", "energy_above_hull_meV_per_atom": 185}, "notes_on_the_results": {"notes": ["By their coarse meshes of k-points, the list's energies can be several meV off.", "Spins are parallel out to 2.50 Å, and opposed in all of the Co2–Mn pairs at 2.53 Å and in none of the Co2–Co3 pairs at 2.53 Å.", "This is the lowest state found from 42 collinear starts. The list's distances and energies, per Mn or Co atom, are from rougher runs with fewer k-points, on the structure relaxed from parallel spins. With the two compared states relaxed and with the full k-points, this state lies 25 meV per Mn or Co atom below parallel spins. The list leaves out further states, from +23 up.", "This order ends lower than in the list, after a relaxation that strains the crystal by up to 2.5% and shifts atoms by up to 0.10 Å."]}}